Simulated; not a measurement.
{"formula": "CuIr2O6", "space_group": "P321", "property": "band gap", "method": {"name": "HSE06, without phonons or spin–orbit coupling", "program": "dft", "known_error": "In our tests HSE06 and r²SCAN disagreed on which magnets are half-metals, as on Co₂MnSi and Co₂FeSi, and we have no test of one spin's gap against measurement."}, "notes": ["HSE06 exaggerates a metal's splitting of the spins, and can make a half-metal of one that really has no such gap, or no moments.", "The calculation keeps the crystal's symmetry, so it could miss a gap that needs orbitals or charges to order, or atoms to pair.", "Spin–orbit coupling, which is left out, can open a gap in a partly filled 4d or 5d shell.", "An atomic sphere holds only a third to three quarters of a 4d or 5d ion's spin.", "The remaining notes are on the crystal's structure and ground state.", "r²SCAN binds monovalent Cu in oxides too weakly against divalent Cu and the metal, by about 0.1 eV for each Cu atom in our test against measurement. So it makes Cu₂O unstable against CuO and Cu, though the real one is stable.", "Without a U, r²SCAN can turn an insulating oxide or halide with moments into a metal.", "The magnetic orders were compared without spin–orbit coupling, which is strong on Ir, and can change which is lowest.", "r²SCAN can give a metal moments that are too large, or that the real one lacks, and can choose the wrong order."], "caution": "Some of these results are doubtful; see the notes after them.", "structure": {"cell": {"a": 8.588, "c": 4.263}, "sites": [["Cu", "1a", 0, 0, 0], ["Cu", "2d", "1/3", "2/3", 0.4965], ["Ir", "3e", 0.3467, 0, 0], ["Ir", "3f", 0.6804, 0, 0.5], ["O", "6g", 0.1046, 0.2227, 0.2403], ["O", "6g", 0.1108, 0.5699, 0.2504], ["O", "6g", 0.2149, 0.4432, 0.7401]], "relaxed_in": "r²SCAN", "starting_structure": "a calculated one from the Alexandria database"}, "values": {"band_gap_eV": 0.0, "gap_of_one_spin_eV": 1.31, "sizes_of_the_largest_moments_within_atomic_spheres_μB": {"Cu": 1.0, "Ir": 0.63, "O": 0.35}}, "ground_state": {"method": "r²SCAN", "program": "dft", "energy_above_hull_meV_per_atom": 66, "band_gap_eV": 0.0, "band_gap_with_spin_orbit_eV": 0.0, "magnetic_order": "ferrimagnetic"}, "notes_on_the_results": {"notes": ["It is a half-metal in HSE06: the majority spin has a gap of 1.31 eV, with the Fermi level about 0.3 eV above the gap's lower edge.", "HSE06's state is the lower of two that were found with the d or f orbitals filled differently, by 1 meV per atom.", "In r²SCAN it isn't a half-metal.", "HSE06's run for the gap ends with other moments than the ground state's: the net moment per formula unit goes from 2.31 to 3.67 μB.", "The remaining notes are on the crystal's structure and ground state.", "The crystal lies 66 meV per atom above another structure of this formula, one built by analogy with a form of CuSb₂O₆, in space group P4_2/mnm.", "In its magnetic order, a distortion shifts atoms by up to 0.01 Å, which is averaged out in the structure that is given."]}, "run_times": {"this_property": ["HSE06 single point with band energies, 2 runs (27 atoms, 81 k-points, bands at 12 k-points, spin-polarised): 8.3 to 12 min each on 32 vCPUs (AMD EPYC).", "PBEsol+U single point, 8 runs (27 atoms, 16 k-points, spin-polarised): 17 s to 1.9 min each on 4 vCPUs, summing to 5.6 min.", "PBEsol+U search for the lowest filling of the orbitals (27 atoms, 16 k-points, spin-polarised, light settings): 41 s on 4 vCPUs (Intel Xeon 6975P-C).", "Together these used 11 vCPU-hours."]}}